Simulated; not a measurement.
{"formula": "RbNF6", "space_group": "R-3", "property": "electric field gradients and quadrupole couplings", "method": {"name": "r²SCAN", "program": "dft", "known_error": "In our tests on 74 crystals, 83 quadrupole couplings of various elements lay typically 10% from the measured ones, and within 25% four times in five, though small ones can be far off."}, "notes": ["The gradients are for atoms at rest. Vzz is the tensor's principal value of largest size. A coupling is the size of eQVzz/h, for the isotope's tabulated quadrupole moment Q (Stone, IAEA, INDC(NDS)-0833, 2021).", "The remaining notes are on the crystal's structure and ground state.", "The gap of a halide in r²SCAN is typically 25 to 35% too narrow, by our tests."], "values": {"sites": {"Rb": {"Vzz_1e21_V_per_m2": -2.96, "asymmetry": 0.0, "isotope": "87Rb", "quadrupole_coupling_size_MHz": 9.57, "highest_NQR_line_MHz": 4.78}, "N": {"Vzz_1e21_V_per_m2": 0.0}, "F": {"Vzz_1e21_V_per_m2": 38.4, "asymmetry": 0.03}}}, "structure": {"cell": {"a": 7.214, "c": 7.187}, "sites": [["Rb", "3a", 0, 0, 0], ["N", "3b", 0, 0, 0.5], ["F", "18f", 0.0481, 0.1958, 0.6258]], "relaxed_in": "r²SCAN", "starting_structure": "a calculated one, made by putting other elements into a structure from the Materials Project or the Crystallography Open Database and relaxing it with the learned potential PET-OMat"}, "ground_state": {"method": "r²SCAN", "program": "dft", "energy_above_hull_meV_per_atom": 256, "magnetic_order": "none"}, "notes_on_the_results": {"notes": ["At N, Vzz is under 0.005 in size, and is counted as zero."]}, "run_times": {"this_property": ["r²SCAN single point with electric field gradients (8 atoms, 325 k-points): 10 s on 4 vCPUs (Intel Xeon)."]}}